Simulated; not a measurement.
{"formula": "BiNbO4", "space_group": "Pnna", "property": "infrared spectrum", "method": {"name": "r²SCAN, from the harmonic vibrations at Γ and the Born charges", "program": "dft", "known_error": "In our tests of r²SCAN on 200 measured infrared and Raman lines of 41 crystals, half of the frequencies were within 1.6% and nine in ten within 7%, soft ones worst, but no intensity was compared with a measurement."}, "notes": ["By symmetry, the optical modes are 8Ag + 9B1g + 10B2g + 9B3g, seen in Raman spectra alone; 8B1u + 9B2u + 8B3u, seen in infrared spectra alone; and 8Au, seen in neither.", "The lines are at their harmonic, transverse frequencies. Stability away from Γ wasn't calculated. Only some are described one by one, mostly the strongest. Intensities are areas, averaged over directions and for a mole of the formula as it's written. A relative one has the largest as 100, and is null where symmetry forbids the line. Brackets give the direction of the field that is absorbed. Only the main shares of the kinetic energy are given. A line with no motion named may still stretch bonds.", "The values leave out spin–orbit coupling.", "The remaining notes are on the crystal's structure and ground state.", "With spin–orbit coupling a gap in r²SCAN is usually too narrow, so it needn't be nearer the real one than the gap without."], "caution": "Some of these results are doubtful; see the notes after them.", "values": {"infrared_active_lines": 25, "strongest_line_cm-1": 510, "its_intensity_km_per_mol": 2181, "total_intensity_km_per_mol": 10246, "highest_polar_longitudinal_frequency_cm-1": 789, "lines": [{"frequency_cm-1": 19, "symmetry": "B2u (∥ b)", "relative_intensity": 3, "raman_active": false, "kinetic_energy": "Bi 64%, O 35%"}, {"frequency_cm-1": 103, "symmetry": "B2u (∥ b)", "relative_intensity": 46, "raman_active": false, "kinetic_energy": "O 59%, Bi 29%"}, {"frequency_cm-1": 166, "symmetry": "B1u (∥ c)", "relative_intensity": 23, "raman_active": false, "kinetic_energy": "O 75%, Nb 24%"}, {"frequency_cm-1": 298, "symmetry": "B2u (∥ b)", "relative_intensity": 29, "raman_active": false, "kinetic_energy": "Nb 46%, O 45%"}, {"frequency_cm-1": 322, "symmetry": "B3u (∥ a)", "relative_intensity": 52, "raman_active": false, "kinetic_energy": "O 91%"}, {"frequency_cm-1": 348, "symmetry": "B1u (∥ c)", "relative_intensity": 23, "raman_active": false, "kinetic_energy": "O 87%"}, {"frequency_cm-1": 500, "symmetry": "B2u (∥ b)", "relative_intensity": 62, "raman_active": false, "kinetic_energy": "O 97%", "motion": "stretches Nb–O"}, {"frequency_cm-1": 510, "symmetry": "B1u (∥ c)", "relative_intensity": 100, "raman_active": false, "kinetic_energy": "O 95%", "motion": "stretches Nb–O"}, {"frequency_cm-1": 617, "symmetry": "B3u (∥ a)", "relative_intensity": 44, "raman_active": false, "kinetic_energy": "O 94%", "motion": "stretches Nb–O"}, {"frequency_cm-1": 882, "symmetry": "Au", "relative_intensity": null, "raman_active": false, "kinetic_energy": "O 97%", "motion": "stretches Nb–O"}], "all_absorbing_lines_cm-1": [19, 85, 98, 103, 118, 127, 157, 166, 200, 225, 264, 269, 285, 298, 322, 341, 348, 386, 442, 500, 510, 617, 621, 699, 710], "their_relative_intensities": [3, 0, 0, 46, 2, 5, 2, 23, 3, 3, 6, 9, 7, 29, 52, 9, 23, 20, 4, 62, 100, 44, 6, 7, 6]}, "structure": {"cell": {"a": 5.709, "b": 11.725, "c": 5.017}, "sites": [["Bi", "4c", 0.25, 0, 0.2183], ["Nb", "4d", 0.6514, 0.25, 0.25], ["O", "8e", 0.0826, 0.0985, 0.914], ["O", "8e", 0.1426, 0.6943, 0.0041]], "relaxed_in": "r²SCAN", "starting_structure": "a measured one from the Crystallography Open Database"}, "ground_state": {"method": "r²SCAN", "program": "dft", "energy_above_hull_meV_per_atom": 0, "magnetic_order": "none"}, "notes_on_the_results": {"notes": ["The Born charges, as means over directions and each element's atoms, are 4.47 for Bi, 7.21 for Nb and −2.92 for O.", "The polar mode at 19 cm⁻¹ is so soft that a small error in the forces would move it far.", "The lowest vibration at Γ, at 19 cm⁻¹, is too near zero to tell whether the crystal would distort.", "The remaining notes are on the crystal's structure and ground state.", "Without spin–orbit coupling, a wide gap in r²SCAN of an oxide of Bi is typically within about 10% of the measured edge of absorption."]}, "run_times": {"this_property": ["r²SCAN DFPT Γ-point phonons, permittivity and Born charges with their ground state (24 atoms, 24 k-points, 6×6×6 k-mesh for the field's response in a reduced basis): 5.0 min on 16 vCPUs (AMD EPYC)."]}}